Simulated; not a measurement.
{"material": "amorphous Ge₁₅S₅₀Se₃₅", "nominal_atomic_percent": {"Ge": 15.0, "S": 50.0, "Se": 35.0}, "how_its_cells_were_made": "A learned potential (a NEP) cooled 6 melts of about 100 atoms (starting temperature 1200 K) at 0.7 K/ps, under 0.3 GPa, and another, PET-MAD, annealed them. VASP, in r²SCAN+rVV10 without spin, then relaxed each glass's atoms and volume at 0 K. The melts were cooled under a load, which was chosen to bring six trial glasses near their measured densities. So fast a quench leaves more disorder than a real glass has, and the composition may really crystallise or unmix.", "cell": "Number 6 of 6. One cell's values scatter about the glass's.", "atoms_in_the_cell": {"Ge": 15, "S": 50, "Se": 35}, "structure": {"method": "A learned potential's quench, last relaxed in r²SCAN+rVV10 by our DFT code.", "cubic_cell_side_angstrom": 14.511, "positions_angstrom": {"Ge": [[2.44, 2.51, 6.09], [6.59, 10.58, 3.94], [12.38, 7.49, 8.81], [12.56, 2.07, 1.76], [8.51, 7.55, 11.47], [13.09, 0.08, 7.5], [8.13, 5.02, 3.75], [4.52, 5.16, 7.39], [9.0, 8.19, 4.65], [9.19, 2.56, 2.58], [12.88, 4.11, 13.6], [6.61, 7.66, 2.24], [13.58, 2.95, 7.02], [6.57, 6.08, 9.21], [14.36, 9.56, 9.31]], "S": [[7.96, 10.9, 0.58], [1.89, 0.03, 10.57], [9.85, 0.94, 6.72], [3.33, 11.39, 0.43], [4.48, 3.43, 6.01], [9.8, 12.52, 11.89], [1.6, 10.79, 14.09], [9.48, 2.28, 8.19], [6.12, 5.94, 3.57], [7.89, 2.89, 4.38], [11.97, 4.48, 6.8], [5.34, 2.1, 0.17], [3.59, 7.66, 5.34], [3.03, 12.91, 11.05], [13.89, 8.42, 7.42], [1.19, 8.83, 0.04], [1.1, 11.65, 4.74], [11.82, 5.48, 12.19], [5.22, 9.36, 2.67], [13.24, 1.81, 8.92], [13.6, 1.2, 5.63], [14.12, 13.36, 13.1], [9.19, 4.66, 1.81], [6.61, 5.82, 7.01], [4.39, 11.95, 6.3], [6.64, 11.95, 13.9], [1.92, 9.52, 10.14], [2.6, 0.57, 7.21], [10.29, 8.41, 8.58], [13.5, 0.05, 1.83], [3.04, 6.84, 7.13], [8.97, 13.61, 10.27], [8.77, 8.22, 2.42], [8.43, 5.62, 10.33], [13.54, 5.31, 0.84], [12.23, 9.24, 3.6], [11.44, 2.57, 14.4], [2.08, 1.98, 3.92], [5.51, 12.41, 4.64], [6.24, 0.89, 1.54], [11.15, 1.97, 3.48], [13.26, 8.25, 10.72], [6.23, 7.04, 0.12], [3.1, 5.59, 0.47], [0.71, 7.3, 3.3], [6.17, 8.27, 9.33], [4.76, 0.95, 13.05], [9.89, 9.05, 10.48], [9.41, 6.08, 5.23], [5.16, 13.02, 7.88]], "Se": [[12.15, 5.1, 8.93], [7.49, 2.32, 11.18], [14.42, 3.58, 1.93], [10.95, 13.59, 7.35], [4.91, 10.7, 13.43], [13.35, 11.69, 9.54], [13.46, 12.18, 4.97], [7.33, 2.3, 8.85], [8.1, 11.85, 2.57], [14.48, 3.04, 12.23], [9.16, 7.22, 13.73], [11.47, 7.29, 13.4], [12.77, 0.07, 11.86], [4.05, 7.54, 0.03], [7.26, 9.3, 5.82], [4.63, 4.8, 9.74], [6.29, 8.4, 11.54], [0.19, 12.92, 8.01], [10.93, 9.33, 5.39], [1.86, 12.85, 3.06], [3.22, 4.4, 13.14], [0.91, 9.2, 2.29], [3.26, 0.11, 3.71], [2.73, 6.45, 3.71], [8.5, 12.13, 8.74], [10.67, 14.23, 12.91], [1.05, 4.21, 6.9], [2.96, 11.33, 9.43], [12.4, 11.38, 3.04], [6.25, 11.6, 9.19], [0.44, 0.13, 0.16], [6.59, 0.29, 12.0], [1.36, 4.88, 11.8], [8.42, 0.88, 1.08], [3.13, 1.3, 9.28]]}}, "density": {"method": "The volume that VASP's r²SCAN+rVV10 gave after the learned potential's quench.", "known_error": "It was about 4% under the measured density in 32 chalcogenide glasses and films.", "g_per_cm3": 2.97}, "thermal_conductivity": {"method": "Calculated by the harmonic theory of Allen and Feldman, in r²SCAN+rVV10 without spin, by our plane-wave PAW DFT code. That relaxed the cell's atoms again at its volume, to 0.003 eV/Å, and found its force constants by perturbation theory, at 300 eV and Γ. They were interpolated to 4×4×4 wavevectors, with the long-ranged forces of the Born charges. A mode's diffusivity sums its couplings to the others by the heat flux, and we gave that sum's delta function a Gaussian's standard deviation of 0.52 meV, which is four spacings of the lower half of the modes. The modes have Bose–Einstein statistics, and the structure is frozen at every temperature. Anharmonicity, the long free paths of sound waves, any electrons' heat and a film's interfaces are left out.", "known_error": "It usually reads low, and it failed its check on changes. For about 35 chalcogenide glasses and films at room temperature, it gave a median of about 0.75 of the measured value, and 0.6 to 1.15 for eight in ten. Most bulk selenides read about 0.7, as did Ge₂Sb₂Te₅, the best-measured film, while one laboratory's films and two Te-rich glasses mostly read high. It followed the changes among bulk Ge–Ga–Se glasses, but among like tellurides it did worse than assuming none. Other temperatures are unchecked, and many such glasses soften or crystallise below 600 K.", "at_300_k_w_per_m_k": 0.129, "along_x_y_and_z_at_300_k_w_per_m_k": [0.151, 0.139, 0.0982], "by_temperature_w_per_m_k": {"100 K": 0.115, "150 K": 0.122, "200 K": 0.126, "250 K": 0.128, "300 K": 0.129, "400 K": 0.131, "500 K": 0.131, "600 K": 0.132}}, "dielectric_response": {"method": "Perturbation theory in r²SCAN+rVV10 by our DFT code, on one shifted k-point, with the ions' part from the harmonic modes at Γ. One soft mode can dominate that part in a cell.", "known_error": "These weren't checked against measurements, and defect levels in a quenched cell's gap can inflate them. In 99 chalcogenide cells the electronic constant was a median 6% above that of a method in VASP, and the static one 9%.", "electronic_dielectric_constant": 4.93, "static_dielectric_constant": 5.87, "mean_born_charges_e": {"Ge": 2.44, "S": -0.65, "Se": -0.12}}, "run_times": ["r²SCAN+rVV10 relaxation, perturbation theory with a field and Allen–Feldman sums in our DFT code (100 atoms): 839 s on 16 vCPUs (AMD EPYC)."]}